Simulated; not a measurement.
{"property": "formation energy and charge levels of a defect in a 2D semiconductor or insulator", "host": "monolayer h-BN (honeycomb)", "formula": "BN", "defect": "O on a site of B beside Cl on a site of N", "symbol": "O_B–Cl_N", "series": ["Atoms on a site of B, beside Cl on a site of N, in monolayer h-BN, with what is put in changing", "Monolayers with O on the site of a cation beside Cl on the site of an anion, with the host changing"], "method": "Plane-wave PAW DFT in our DFT code, on a free-standing monolayer that repeats only in its plane, with no symmetry and no vibrations. r²SCAN+rVV10 made 74 rough relaxations in a cell of 50 sites at one k-point, from different sites, remade bonds, random moves and net spins, and from the lowest neutral shapes among 120 relaxations in the learned potential PET-MAD and in another. r²SCAN+rVV10 relaxed the lowest few at each charge in the main cell of 162 sites at Γ, and HSE06, which has no dispersion here, relaxed the lowest few of those, and each charge's shape at the next. r²SCAN+rVV10 also tried HSE06's lowest. rev-vdW-DF2 relaxed only r²SCAN+rVV10's lowest, or failing that HSE06's. Each of these three functionals has its own lattice, which is held. Forces were brought under 0.025 eV/Å. The charges from −2 to +2 were tried. The screened hybrid is a single point on HSE06's structure. It is r²SCAN with a share of exact exchange that follows the sheet's calculated screening, from 18% at short range to 100% at long range. Spin–orbit coupling is only in the values that name it, which are single points with any moment along the normal. Each listed charge's lowest state in the main cell was tested by our DFT code's search for lower electronic states. A charged cell is corrected to a lone defect by our own form of the dielectric-slab correction (after Komsa and others, Phys. Rev. X 4, 031044), with r²SCAN+rVV10's static polarisabilities and the far atoms' potentials.", "lab_check_and_known_error": "This kind missed its lab check for levels, sites and ionisation energies, and passed it for the type of doping. The levels were measured by tunnelling in Mo and W dichalcogenides on substrates, while these sheets are free, and are themselves uncertain by 0.1 to 0.35 eV. With spin–orbit shifts added, HSE06's one-electron levels missed 21 measured depths by 0.30 eV on average (14% of the gap, against a mark of 10%), mostly by being shallower, and ordered 87% of clearly different pairs rightly. Its charge transition levels missed 12 by 0.29 eV (15%), the screened hybrid's by 0.27 (14%), and both ordered only 55% rightly. HSE06 had the measured type of doping in 24 of 26 cases, and the site, shape or spin in 10 of 14, some of them measured on thicker crystals, and two hosts' ionisation energies missed by 3% on average. Before doubtful measurements were set aside those were 25 of 29, 10 of 15 and, for three hosts, 6%. No formation energy was checked against a measurement. In r²SCAN+rVV10, and mostly in Mo and W dichalcogenides, a cell about twice as large moved formation energies and levels by 0.02 eV on average (under 1% of the mean energy or gap), though a shallow carrier's can move by 0.2. In that functional VASP repeated 49 formation energies to 0.02 eV on average (0.7% of their mean size), and 99 levels to under 0.01 eV (0.3% of the gap). In 59 cases from across this kind, a search with three times the starts found an HSE06 state that was over 0.1 eV lower (4% of a typical gap) at 10 of 195 charges, by up to 0.85 eV, though at none in a Mo or W dichalcogenide.", "definitions": "A defect counts as named while its guests stay near their sites and no other atom leaves its own by most of a bond. Other defects of the same atoms, such as swaps, weren't searched in full. Charge transition levels are thermodynamic, between the lowest shapes and spins found at each charge, and include the weakly screened energy of charging a sheet in vacuum. Of the band gaps, only the screened hybrid's and G₀W₀'s have that energy too, so a level just beyond another method's edge (a negative depth) can be inside a free sheet's gap. The screened hybrid's depths can be a few tenths of an eV too large, as its gap is mostly wider than G₀W₀'s and lacks spin–orbit coupling. A substrate or a dielectric would narrow the gap, and make donors and acceptors shallower. A carrier spreads over the cell if its mean weight on the outer half of the atoms is over 60% of that on all. A charge that is only such a carrier isn't counted, and a method that doesn't hold a charge has no value for its levels. A defect that is positive at mid-gap acts as a donor, and one that is negative as an acceptor, while a neutral one may still be a deep trap. There two charges are given where a level lies within 0.1 eV, and a neutral defect's spread carrier counts as given up. The screening length is 2π times the in-plane polarisability. One-electron levels are Kohn–Sham eigenvalues above that method's valence band, aligned by the far atoms with no charge correction. They're among the ten bands on either side of the last filled one, less those that spread over the cell. Without spin or spin–orbit coupling each holds two electrons. HSE06's solid reservoirs have r²SCAN+rVV10's cells, which are scaled to its own minimum unless they hold layers, chains or molecules. In a limit that is rich in one of the host's elements, the monolayer sets the other's, and no further compound is considered. A method in which the monolayer is unstable against its elements has no such limits. Heights count from the bent sheet, and nearest atoms are in Å from the defect's middle, with z along the normal. Moments are Hirshfeld's. A small v is a vacancy.", "notes": ["The bottom of this sheet's conduction band is a weakly bound state near the vacuum level, so depths from it are less sure.", "In HSE06 and r²SCAN+rVV10 neutral O_B–Cl_N is metastable, since the same atoms are lower as another defect, which is described at the end. No barrier between them was calculated, and no other neutral value is of that form.", "O_B–Cl_N(+1) bends or strains the whole cell, so its energy depends on the cell's size.", "O_B–Cl_N(-1) bends or strains the whole cell, so its energy depends on the cell's size.", "At the charge +2, r²SCAN+rVV10 didn't hold a further hole at the defect.", "At the charge -2, r²SCAN+rVV10 didn't hold a further electron at the defect."], "host_values": {"lattice_constants_Å": {"HSE06": [2.495], "r²SCAN+rVV10": [2.499], "rev-vdW-DF2": [2.509]}, "bonds_in_HSE06_Å": {"B–N": [1.44]}, "band_gap_eV": {"HSE06": 5.67, "screened hybrid": 7.72, "r²SCAN+rVV10": 5.21, "rev-vdW-DF2": 4.36, "r²SCAN+rVV10 with spin–orbit coupling": 5.21, "G₀W₀ from r²SCAN, on HSE06's structure": 7.34}, "valence_band_from_the_vacuum_eV": {"HSE06": -6.57, "screened hybrid": -7.85, "r²SCAN+rVV10": -6.04, "rev-vdW-DF2": -5.97, "r²SCAN+rVV10 with spin–orbit coupling": -6.04}, "static_screening_length_in_r²SCAN+rVV10_Å": 8.6, "formation_energy_eV_per_formula_unit": {"HSE06": -2.67, "r²SCAN+rVV10": -2.69, "rev-vdW-DF2": -2.55}}, "formation_energy_when_neutral_eV": {"caution": "Some of these results are doubtful; see the notes after them.", "from O₂ gas, Cl₂ gas, α-B and N₂ gas": {"HSE06": 7.48, "r²SCAN+rVV10": 7.08, "rev-vdW-DF2": 6.92}, "on the two limits": "They are lower bounds, since a guest's own compounds with the host's elements may form first, which can raise them by several eV.", "B-rich, with O from O₂ gas and Cl from Cl₂ gas": {"HSE06": 4.81, "r²SCAN+rVV10": 4.4, "rev-vdW-DF2": 4.37}, "N-rich, with O from O₂ gas and Cl from Cl₂ gas": {"HSE06": 4.81, "r²SCAN+rVV10": 4.4, "rev-vdW-DF2": 4.37}, "notes_on_the_results": {"caution": ["At the charge 0 the same atoms were 2.8 eV lower as another defect, in HSE06, which isn't counted. The defect bends or strains the whole cell, so its energies depend on the cell's size, and a substrate would change them."]}}, "energy_to_part_it_into_its_two_neutral_defects_eV": {"HSE06": 5.28, "r²SCAN+rVV10": 5.26, "rev-vdW-DF2": 4.98}, "charge_with_the_Fermi_level_at_mid_gap": {"HSE06": "0", "screened hybrid": "0", "r²SCAN+rVV10": "0", "rev-vdW-DF2": "0"}, "charges_stable_within_the_gap": {"HSE06": [1, 0, -1], "screened hybrid": [1, 0, -1]}, "charge_transition_levels": [{"transition": "(+1/0)", "caution": "Some of these results are doubtful; see the notes after them.", "from_the_vacuum_eV": {"HSE06": -5.19, "screened hybrid": -5.35, "r²SCAN+rVV10": -5.3, "rev-vdW-DF2": -5.26, "r²SCAN+rVV10 with spin–orbit coupling": -5.3}, "above_the_valence_band_eV": {"HSE06": 1.38, "screened hybrid": 2.5, "r²SCAN+rVV10": 0.74, "rev-vdW-DF2": 0.71, "r²SCAN+rVV10 with spin–orbit coupling": 0.74}, "below_the_conduction_band_eV": {"HSE06": 4.29, "screened hybrid": 5.22, "r²SCAN+rVV10": 4.46, "rev-vdW-DF2": 3.65, "r²SCAN+rVV10 with spin–orbit coupling": 4.46}, "notes_on_the_results": {"caution": ["At the charge 0 the same atoms were 2.8 eV lower as another defect, in HSE06, which isn't counted."]}}, {"transition": "(0/-1)", "caution": "Some of these results are doubtful; see the notes after them.", "from_the_vacuum_eV": {"HSE06": -3.26, "screened hybrid": -3.22, "r²SCAN+rVV10": -3.24, "rev-vdW-DF2": -3.61, "r²SCAN+rVV10 with spin–orbit coupling": -3.24}, "above_the_valence_band_eV": {"HSE06": 3.3, "screened hybrid": 4.62, "r²SCAN+rVV10": 2.8, "rev-vdW-DF2": 2.37, "r²SCAN+rVV10 with spin–orbit coupling": 2.8}, "below_the_conduction_band_eV": {"HSE06": 2.36, "screened hybrid": 3.1, "r²SCAN+rVV10": 2.4, "rev-vdW-DF2": 2.0, "r²SCAN+rVV10 with spin–orbit coupling": 2.4}, "notes_on_the_results": {"caution": ["At the charge 0 the same atoms were 2.8 eV lower as another defect, in HSE06, which isn't counted."]}}], "agreement_of_the_methods": "HSE06, r²SCAN+rVV10 and rev-vdW-DF2 agree on the sign of the formation energy from the elements, and span 0.56 eV, or 7% of the largest. HSE06, screened hybrid, r²SCAN+rVV10 and rev-vdW-DF2 agree on its charge at mid-gap. From the vacuum, the 4 functionals' (+1/0) levels span 0.16 eV, or 3% of HSE06's gap. From the vacuum, the 4 functionals' (0/-1) levels span 0.39 eV, or 7% of HSE06's gap.", "states": [{"charge": 1, "method": "HSE06", "net_spin_μB": 0, "structure": "One O lies 0.57 Å along the normal and 0.13 Å sideways from a site of B, with 2 N at 1.43 Å. One Cl lies 1.33 Å along the normal and 0.05 Å sideways from a site of N, with 2 B at 1.89 Å. The two sites are 1.44 Å apart. The sheet bends by 0.6 Å across the cell. The O and the Cl are 2.74 Å apart.", "Bader_charges_e": ["O -0.41", "Cl -0.68"], "one_electron_levels_in_the_gap_eV": {"HSE06": ["4.18: empty, 69% on B, 21% on N, 9% on Cl", "5.01: empty, 66% on B, 18% on N, 14% on Cl", "5.36: empty, 42% on B, 35% on N, 14% on Cl, 9% on O", "5.57: empty, 63% on B, 20% on N, 16% on Cl", "5.65: empty, 67% on B, 27% on N"], "r²SCAN+rVV10 with spin–orbit coupling": ["3.43 (×2): empty", "4.22 (×2): empty", "4.39 (×2): empty", "4.78 (×2): empty", "4.84 (×2): empty", "5.11 (×2): empty", "5.17 (×2): empty"]}, "charge_correction_eV": 0.88, "nearest_atoms": ["O 0.00 -1.06 -0.49", "Cl -0.01 0.56 1.72", "N -1.20 -1.70 -0.05", "N 1.20 -1.70 -0.04", "B -1.39 1.33 0.69", "B 1.39 1.33 0.71", "B -2.42 -0.94 0.14", "B 2.42 -0.94 0.17", "B 1.23 -3.14 -0.15", "B -1.23 -3.14 -0.16", "N -2.46 0.51 0.34", "N 2.46 0.51 0.36", "N -1.26 2.71 0.51", "N 1.26 2.71 0.53", "N 0.00 -3.85 -0.28", "B 0.00 3.44 0.49"], "next_states_found": [{"higher_by_eV": {"HSE06": 1.92}, "net_spin_μB": 2, "structure": "One O lies 0.33 Å along the normal and 0.76 Å sideways from a site of B, with 1 N at 1.33 Å and 1 B at 1.67 Å. From it, that site's other neighbours are 1 N at 2.65 Å. One Cl lies 1.93 Å along the normal and 0.39 Å sideways from a site of N, with 1 B at 1.79 Å. From it, that site's other neighbours are 1 B at 2.91 Å. The two sites are 1.44 Å apart. The sheet bends by 0.9 Å across the cell. The O and the Cl are 2.88 Å apart."}]}, {"charge": 0, "method": "HSE06", "net_spin_μB": 1, "structure": "One O lies 0.20 Å along the normal and 0.87 Å sideways from a site of B, with 1 B at 1.46 Å and 1 N at 1.48 Å. From it, that site's other neighbours are 1 N at 2.72 Å. One Cl lies 2.11 Å along the normal and 0.57 Å sideways from a site of N, with 1 B at 1.78 Å. From it, that site's other neighbours are 1 B at 3.21 Å. The two sites are 1.44 Å apart. The sheet bends by 1.1 Å across the cell. The O and the Cl are 3.02 Å apart.", "largest_moments_μB": ["N 0.75"], "Bader_charges_e": ["O -0.96", "Cl -0.73"], "one_electron_levels_in_the_gap_eV": {"HSE06": ["5.57: up, empty, 63% on B, 23% on N, 8% on Cl, 6% on O", "3.03: down, empty, 82% on N, 15% on B", "5.58: down, empty, 63% on B, 23% on N, 8% on Cl, 6% on O"], "r²SCAN+rVV10 with spin–orbit coupling": ["0.07: filled", "2.04: empty", "4.50 (×2): empty", "5.20 (×2): empty"]}, "nearest_atoms": ["O 0.47 -0.29 -0.05", "Cl -0.42 0.85 2.60", "B 1.32 0.89 -0.10", "N 1.32 -1.49 -0.13", "B -1.47 1.28 1.23", "N -1.48 -1.83 1.04", "B 2.63 -0.98 -0.31", "N 2.63 0.43 -0.33", "N 1.17 2.39 0.03", "B 1.16 -2.97 0.00", "B -1.30 -3.14 0.54", "N -1.31 2.56 0.59", "B -2.60 -0.99 0.89", "N -2.60 0.46 0.91", "N -0.04 -3.76 0.20", "B -0.04 3.19 0.28"], "next_states_found": [{"higher_by_eV": {"HSE06": 1.18}, "net_spin_μB": 1, "structure": "One O lies 0.50 Å along the normal and 0.13 Å sideways from a site of B, with 2 N at 1.42 Å. One Cl lies 1.96 Å along the normal and 0.45 Å sideways from a site of N, with 1 B at 1.83 Å. From it, that site's other neighbours are 1 B at 2.78 Å. The two sites are 1.44 Å apart. The sheet bends by 0.5 Å across the cell. The O and the Cl are 3.24 Å apart."}]}, {"charge": -1, "method": "HSE06", "net_spin_μB": 0, "structure": "One O lies 0.29 Å along the normal and 0.85 Å sideways from a site of N, with 1 B at 1.42 Å and 1 N at 1.48 Å. From it, that site's other neighbours are 1 B at 2.83 Å. One Cl lies 2.14 Å along the normal and 0.56 Å sideways from a site of N, with 1 B at 1.79 Å. A site of B is empty, and around it N–N is 2.96 Å, against 2.50 Å in the perfect sheet. The two sites are 1.44 Å apart. The sheet bends by 1.2 Å across the cell. The O and the Cl are 3.09 Å apart.", "Bader_charges_e": ["O -0.96", "Cl -0.74"], "one_electron_levels_in_the_gap_eV": {"HSE06": ["0.28: filled, 75% on N, 17% on B, 6% on O", "0.56: filled, 72% on N, 15% on B, 12% on O", "1.64: filled, 76% on N, 22% on B", "2.38: filled, 81% on N, 16% on B"], "r²SCAN+rVV10 with spin–orbit coupling": ["0.31 (×2): filled", "0.58 (×2): filled", "1.62 (×2): filled", "2.52 (×2): filled", "5.14 (×2): empty"]}, "charge_correction_eV": 0.97, "nearest_atoms": ["O 0.46 -0.27 -0.18", "Cl -0.35 0.89 2.57", "B 1.30 0.87 -0.21", "N 1.29 -1.50 -0.23", "B -1.48 1.23 1.23", "N -1.37 -1.79 1.05", "B 1.10 -2.98 -0.02", "B 2.59 -1.00 -0.40", "N 2.61 0.41 -0.44", "N 1.15 2.37 -0.06", "B -1.36 -3.08 0.60", "N -1.32 2.52 0.56", "B -2.55 -1.09 0.95", "B -0.07 3.15 0.21", "N -2.62 0.42 0.99", "N -0.08 -3.78 0.21"]}], "lowest_neutral_shapes_of_the_search": [{"method": "r²SCAN+rVV10, roughly, in the small cell", "above_the_lowest_eV": 0.0, "net_spin_μB": 1, "structure": "One O lies 0.25 Å along the normal and 0.85 Å sideways from a site of N, with 1 B at 1.46 Å and 1 N at 1.52 Å. From it, that site's other neighbours are 1 B at 2.76 Å. One Cl lies 2.07 Å along the normal and 0.63 Å sideways from a site of N, with 1 B at 1.78 Å. A site of B is empty, and around it N–N is 3.00 Å, against 2.50 Å in the perfect sheet. The two sites are 1.44 Å apart. The sheet bends by 0.7 Å across the cell. The O and the Cl are 2.98 Å apart."}, {"method": "r²SCAN+rVV10, roughly, in the small cell", "above_the_lowest_eV": 1.0, "net_spin_μB": 1, "structure": "One O lies 0.97 Å along the normal and 0.30 Å sideways from a site of B, with 1 N at 1.35 Å. From it, that site's other neighbours are 1 N at 2.23 Å. One Cl lies 1.22 Å along the normal and 0.09 Å sideways from a site of N, with 2 B at 1.88 Å. The two sites are 1.45 Å apart. The sheet bends by 0.5 Å across the cell. The O and the Cl are 2.81 Å apart."}, {"method": "r²SCAN+rVV10, roughly, in the small cell", "above_the_lowest_eV": 1.17, "net_spin_μB": 1, "structure": "One O lies 0.50 Å along the normal and 0.12 Å sideways from a site of B, with 2 N at 1.45 Å. One Cl lies 1.92 Å along the normal and 0.43 Å sideways from a site of N, with 1 B at 1.83 Å. From it, that site's other neighbours are 1 B at 2.79 Å. The two sites are 1.44 Å apart. The sheet bends by 0.3 Å across the cell. The O and the Cl are 3.15 Å apart."}, {"method": "r²SCAN+rVV10, roughly, in the small cell", "above_the_lowest_eV": 1.5, "net_spin_μB": 1, "structure": "One O lies 1.76 Å along the normal and 1.19 Å sideways from a site of B, with 1 N at 1.31 Å. From it, that site's other neighbours are 1 N at 3.15 Å. One Cl lies 1.01 Å along the normal and 0.13 Å sideways from a site of N, with 2 B at 1.83 and 1.85 Å. The two sites are 1.45 Å apart. The sheet bends by 0.5 Å across the cell. The O and the Cl are 2.54 Å apart."}], "the_same_neutral_atoms_as_another_defect": {"lower_by_eV": {"HSE06": 2.78, "r²SCAN+rVV10": 2.76}, "method": "HSE06", "net_spin_μB": 1, "structure": "One O lies 0.16 Å along the normal and 0.11 Å sideways from a site of N, with 2 B at 1.38 Å. One Cl lies 1.85 Å along the normal and 0.42 Å sideways from a site of B, with 1 N at 1.70 Å. From it, that site's other neighbours are 1 N at 3.03 Å. The two sites are 1.44 Å apart. The sheet bends by 0.6 Å across the cell. The O and the Cl are 2.88 Å apart."}, "run_times": ["r²SCAN+rVV10 single point in our DFT code (50 atoms): 9 s on 4 vCPUs (AMD EPYC).", "r²SCAN+rVV10 rough relaxations of the search, up to eight in turn, in our DFT code, 15 runs (50 atoms): 49 to 9,684 s each on 4 vCPUs (AMD EPYC, Intel Xeon).", "relaxations with a learned potential, and not DFT (50 atoms): 34 s on one shared H100.", "relaxations with the learned potential PET-MAD, and not DFT (50 atoms): 519 s on 16 vCPUs (AMD EPYC).", "r²SCAN+rVV10 single point in our DFT code, 5 runs (162 atoms): 28 to 53 s each on 16 vCPUs (AMD EPYC).", "r²SCAN+rVV10 relaxation in our DFT code, 7 runs (162 atoms): 190 to 790 s each on 16 vCPUs (AMD EPYC, Intel Xeon).", "HSE06 single point in our DFT code (162 atoms): 16 s on one H200.", "HSE06 relaxation in our DFT code, 6 runs (162 atoms): 18 to 51 s each on one H200.", "r²SCAN+rVV10 search for a lower electronic state in our DFT code, 4 runs (162 atoms): 65 to 111 s each on 16 vCPUs (AMD EPYC).", "HSE06 search for a lower electronic state in our DFT code, 4 runs (162 atoms): 30 to 38 s each on one H200.", "screened hybrid single point in our DFT code (162 atoms): 33 s on one H200.", "screened hybrid single point with a search for a lower electronic state in our DFT code, 2 runs (162 atoms): 39 to 45 s each on one H100.", "rev-vdW-DF2 single point in our DFT code (162 atoms): 27 s on 16 vCPUs (AMD EPYC).", "rev-vdW-DF2 relaxation with a search for a lower electronic state in our DFT code, 3 runs (162 atoms): 73 to 176 s each on 16 vCPUs (AMD EPYC).", "r²SCAN+rVV10 spin–orbit single point in our DFT code (162 atoms): 14 s on one H200.", "r²SCAN+rVV10 spin–orbit single point with a search for a lower electronic state in our DFT code, 2 runs (162 atoms): 15 s each on one H200.", "screened hybrid single point with a search for a lower electronic state in our DFT code (162 atoms): 84 s on one H200.", "r²SCAN+rVV10 spin–orbit single point with a search for a lower electronic state in our DFT code (162 atoms): 22 s on one H100."]}